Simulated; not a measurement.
{"formula": "KSb2Se4", "space_group": "P-1", "property": "relaxed structure and formation energy", "method": {"name": "r²SCAN+rVV10", "program": "dft", "known_error": "On compounds with a large volume per atom in our tests, it missed measured formation enthalpies by 0.06 eV per atom and volumes by 1.7% on average. Its competing phases and elements may have used any of our builds. Put on one zero, their energies agreed within 0.13 meV per atom in nine of ten, but about one magnetic run in fifty ended in another state."}, "notes": ["A learned potential took the relaxation's first steps, and DFT finished it. No distortion of lower symmetry was looked for, except any that an order of spins or orbitals brings, so the crystal may be unstable against one.", "The values with spin–orbit coupling rest on a further run, with no atom moved. All the others leave it out.", "The hull is built from a list of measured and predicted phases of these elements, in the same method. Most of those were relaxed by a learned potential and then loosely by DFT, which in a few left the potential's cell as it was.", "A label such as Sb1 counts that element's sites, in the structure's order.", "The formation energy is relative to bcc K, rhombohedral Sb and trigonal Se.", "Our list of phases has no other structure of this formula, so none was compared.", "The gap in r²SCAN+rVV10 is typically 20 to 30% too narrow, by our tests."], "structure": {"cell": {"a": 6.476, "b": 7.001, "c": 9.464, "alpha": 81.12, "beta": 84.72, "gamma": 74.46}, "sites": [["K", "2i", 0.1849, 0.1874, 0.0637], ["Sb", "2i", 0.1579, 0.1855, 0.5484], ["Sb", "2i", 0.4398, 0.6002, 0.6686], ["Se", "2i", 0.0852, 0.4913, 0.7211], ["Se", "2i", 0.2207, 0.8558, 0.3777], ["Se", "2i", 0.3182, 0.9348, 0.7786], ["Se", "2i", 0.392, 0.5988, 0.086]], "relaxed_in": "r²SCAN+rVV10", "before_relaxation": {"source": "a calculated one from the Materials Project", "space_group": "P-1", "cell": {"a": 6.814, "b": 6.965, "c": 9.474, "alpha": 80.39, "beta": 84.53, "gamma": 76.21}, "sites": [["K", "2i", 0.1971, 0.1842, 0.0697], ["Sb", "2i", 0.1531, 0.187, 0.5487], ["Sb", "2i", 0.4183, 0.6045, 0.6687], ["Se", "2i", 0.0854, 0.4829, 0.7298], ["Se", "2i", 0.2085, 0.855, 0.3815], ["Se", "2i", 0.3113, 0.9369, 0.776], ["Se", "2i", 0.4014, 0.5879, 0.0908]]}}, "values": {"formation_energy_eV_per_atom": -0.575, "energy_above_hull_meV_per_atom": 0, "cohesive_energy_eV_per_atom": 3.05, "band_gap_eV": 1.24, "gap_is_direct": false, "least_direct_gap_eV": 1.57, "density_g_per_cm3": 4.87, "volume_Å3_per_atom": 29.14, "magnetic_order": "none", "formation_energy_with_spin_orbit_eV_per_atom": -0.57, "band_gap_with_spin_orbit_eV": 1.22, "least_direct_gap_with_spin_orbit_eV": 1.54, "dimensions_of_bonding": 3, "is_polar": false, "nearest_neighbours_Å": {"Se–Se": 2.4, "Sb–Se": 2.57, "K–Se": 3.3}, "neighbours": {"K": "10 Se at 3.30 to 3.96 Å", "Sb1": "5 Se (4 at 2.57 to 2.94 and 1 at 3.34 Å)", "Sb2": "5 Se (3 at 2.59 to 2.68 and 2 at 3.26 to 3.42 Å) [SbSe₃ trigonal pyramid; 1 more Se at 3.93 Å]", "Se1": "3 Sb (1 at 2.59, 1 at 2.81 and 1 at 3.34 Å, the nearest two 101° apart) and 2 K at 3.30 and 3.60 Å", "Se2": "4 Sb (1 at 2.57 and 3 at 2.94 to 3.42 Å) and 1 K at 3.46 Å", "Se3": "2 Sb at 2.61 and 2.68 Å (100° apart) and 3 K (1 at 3.37, 1 at 3.51 and 1 at 3.71 Å)", "Se4": "1 Se at 2.40 Å, 1 Sb at 2.68 Å (Se–Se–Sb 101°) and 4 K at 3.53 to 3.96 Å"}, "shortest_distances_of_other_pairs_Å": {"Sb–Sb": 3.62}, "lowest_mixture_of_other_formulas": [{"formula": "K2Sb4Se7", "space_group": "C2/c", "share_of_atoms": 0.929, "formation_energy_eV_per_atom": -0.616, "structure_is_by_analogy": true}, {"formula": "Se", "share_of_atoms": 0.071}], "energy_above_that_mixture_meV_per_atom": -3}, "notes_on_the_results": {"notes": ["Through its 5 Se, Sb1 shares edges with 4 Sb, and corners with 3 Sb (Sb–Se–Sb 101 to 142°). Through its 5 Se, Sb2 shares edges with 3 Sb, and corners with 3 Sb (Sb–Se–Sb 101 to 142°). That count leaves out K.", "No moments survive from a start with parallel spins.", "The band gap is indirect, from a point near k = (0, 0.07, 0.33) to the zone-boundary point k = (0.5, 0.5, 0). The least direct gap lies at a point near k = (−0.24, 0.3, 0.01). Here k is in the reciprocal axes of the conventional cell."]}, "run_times": {"relaxation_and_ground_state": ["r²SCAN+rVV10 single point, 3 runs (14 atoms): from 7 s (18 k-points) to 47 s (108 k-points) on 4 vCPUs, summing to 72 s.", "r²SCAN+rVV10 relaxation (14 atoms, 24 k-points, 11 steps): 30 s on 4 vCPUs (AMD EPYC 9R45).", "r²SCAN+rVV10 single point with band energies, 3 runs (14 atoms, 32 k-points): from 18 s (bands at 15 k-points) to 1.7 min (bands at 114 k-points) on 4 vCPUs (Intel Xeon), summing to 2.9 min.", "r²SCAN+rVV10+SOC single point with band energies (14 atoms, 18 k-points, bands at 15 k-points): 55 s on 4 vCPUs (Intel Xeon 6975P-C).", "Together these used 22 vCPU-minutes."]}}